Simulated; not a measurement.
{"formula": "KMo(SO4)2", "space_group": "P-3", "property": "orbital make-up of the electronic states", "method": {"name": "r²SCAN+U (U = 2.7 eV on Mo), with Löwdin's projections of the states", "program": "our DFT code", "known_error": "In our tests on eleven compounds of Cr to Ni, VASP's U, which acts on other orbitals than our DFT code's, gave the d states 1 to 9 points more of the valence edge, in one made the lowest empty state another band's, and moved the d states' centre up by up to 0.4 eV and the anion's p down by up to 0.6 in the five where those were compared, while another choice of orbitals often changes a share by 10 to 60% of itself."}, "notes": ["Our DFT code projects the states on free atoms' orbitals, made orthogonal by Löwdin's method, and our own script averages over energy, so counts and shares are approximate.", "A shell's centre is the mean energy of the middle 80% of its filled states, over all its element's atoms, and its marks are the means around their 10% and 90% points. Its count includes its share of the bonds, so a formally empty shell has one too.", "What a shell has below the lowest energy that is counted, as in the 2s bands of N, O and F, is left out, so its count can be short.", "Energies are from the valence-band top, and states are counted down to −12 eV, or −17 for K 3p. A shell may have gaps between its marks, so its centre is a mean and needn't be a level. Weight in a distant band can pull a mark far out, and the centre too.", "The U lowers the filled states of the shell that it acts on and raises the empty ones, so these figures depend on its size.", "The shares of the highest filled and the lowest empty state are means over any states that are degenerate with them. Those within 0.3 eV can differ, since a flatter band nearby can outweigh that state.", "The rest of the states lies in shells that aren't named, such as most elements' outer s, or in no orbital, as between the atoms. Most metals' empty p shells aren't projected on, so their neighbours' counts and shares take in part of that weight.", "The remaining notes are on the crystal's structure and ground state.", "The gap in r²SCAN+U may be too narrow, but a U on Mo or W can also open a gap in a crystal that is really a metal.", "r²SCAN+U can choose the wrong magnetic order, or give one to a crystal that really has none."], "caution": "The crystal's structure or ground state is in some doubt; see the notes after the results.", "structure": {"cell": {"a": 4.876, "c": 8.154}, "sites": [["K", "1a", 0, 0, 0], ["Mo", "1b", 0, 0, 0.5], ["S", "2d", "1/3", "2/3", 0.2771], ["O", "2d", "1/3", "2/3", 0.0995], ["O", "6g", 0.0603, 0.3672, 0.3395]], "relaxed_in": "r²SCAN+U (U = 2.7 eV on Mo)", "starting_structure": "a calculated one from the Alexandria database"}, "values": {"filled_shells": {"K 3p": {"electrons_per_atom": 6.0, "centre_eV": -11.96, "lower_mark_eV": -12.0, "upper_mark_eV": -11.9}, "Mo 4d": {"electrons_per_atom": 4.0, "centre_eV": -2.69, "lower_mark_eV": -7.7, "upper_mark_eV": -0.2}, "S 3p": {"electrons_per_atom": 1.2, "centre_eV": -7.31, "lower_mark_eV": -8.3, "upper_mark_eV": -4.3}, "O 2p": {"electrons_per_atom": 4.9, "centre_eV": -4.06, "lower_mark_eV": -8.2, "upper_mark_eV": -1.6}}, "shares_within_0.3_eV_of_the_valence_band_top_percent": {"Mo 4d": 51, "O 2p": 46, "S 3p": 1, "the rest": 3}, "shares_within_0.3_eV_of_the_conduction_band_bottom_percent": {"Mo 4d": 76, "O 2p": 10, "S 3p": 3, "the rest": 11}, "shares_of_the_highest_filled_state_percent": {"Mo 4d": 49, "O 2p": 48, "the rest": 2}, "shares_of_the_lowest_empty_state_percent": {"Mo 4d": 86, "O 2p": 5, "S 3p": 2, "the rest": 7}, "other_spins_edge_below_the_valence_band_top_eV": 1.36, "other_spins_edge_above_the_conduction_band_bottom_eV": 0.18, "top_and_bottom_have_opposite_spins": true}, "ground_state": {"method": "r²SCAN+U", "program": "our DFT code", "energy_above_hull_meV_per_atom": 0, "magnetic_order": "ferromagnetic", "kind_of_order_is_decided_in_this_method": false}, "notes_on_the_results": {"notes": ["The highest energy at which K 3p holds most of the states is −11.90 eV, and the next band begins 1.00 eV above that.", "The remaining notes are on the crystal's structure and ground state.", "The magnetic order is undecided, since the lowest states are too close to rank with confidence."]}, "run_times": {"this_property": ["Our DFT code, r²SCAN+U single point with density of states (12 atoms, 108 k-points, 1,183-point k-mesh for the density of states, spin-polarised): 19 s on 16 vCPUs (AMD EPYC)."]}}